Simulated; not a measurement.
{"formula": "Tb2Mg", "space_group": "I4/mmm", "property": "orbital make-up of the electronic states", "method": {"name": "r²SCAN, with Löwdin's projections of the states", "program": "our DFT code", "known_error": "In our tests on 61 crystals, our DFT code and VASP agreed within 0.05 eV on a centre and 1 point on a share nine times in ten, but another choice of orbitals often changes a share by 10 to 60% of itself, and typically moves a centre by 0.1 eV, or by 0.3 for an early metal's d and 0.7 for a metal's p."}, "notes": ["Our DFT code projects the states on free atoms' orbitals, made orthogonal by Löwdin's method, and our own script averages over energy, so counts and shares are approximate.", "A shell's centre is the mean energy of the middle 80% of its filled states, over all its element's atoms, and its marks are the means around their 10% and 90% points. Its count includes its share of the bonds, so a formally empty shell has one too.", "Energies are from the Fermi level, and states are counted down to −17 eV. A shell may have gaps between its marks, so its centre is a mean and needn't be a level. Weight in a distant band can pull a mark far out, and the centre too.", "Densities of states are of both spins, and are converged to about 5%, except beside narrow peaks and in dips. Those at the Fermi level are averaged over about 0.1 eV, so beside a steep edge they take in its tail.", "The rest of the states lies in shells that aren't named, such as most elements' outer s, or in no orbital, as between the atoms. Most metals' empty p shells aren't projected on, so their neighbours' counts and shares take in part of that weight.", "The d shell of Tb is wide enough to take in part of the neighbours' states, so its weight in the filled states and at the Fermi level can be too high.", "The remaining notes are on the crystal's structure and ground state.", "Tb is calculated as trivalent, with its 4f electrons held in the core, so their moment and levels are left out. Its PAW file is pslibrary's, regenerated with an added f projector that was set by agreement with VASP."], "caution": "The crystal's structure or ground state is in some doubt; see the notes after the results.", "values": {"filled_shells": {"Tb 5d": {"electrons_per_atom": 2.3, "centre_eV": -0.99, "lower_mark_eV": -2.5, "upper_mark_eV": -0.2}}, "states_at_the_fermi_level_per_eV_per_atom": 0.95, "mean_states_per_eV_per_atom_in_ranges_from_the_fermi_level": {"−1.5 to 0 eV": 0.97, "−0.3 to 0 eV": 1.04, "0 to 0.3 eV": 0.82, "0 to 1.5 eV": 0.81}, "shares_at_the_fermi_level_percent": {"Tb 5d": 76, "the rest": 24}, "states_at_the_fermi_level_per_eV_per_atom_of_its_element": {"Tb 5d": 1.08}}, "structure": {"cell": {"a": 3.675, "c": 13.023}, "sites": [["Tb", "4e", 0, 0, 0.3409], ["Mg", "2a", 0, 0, 0]], "relaxed_in": "r²SCAN", "starting_structure": "a calculated one from the Materials Project"}, "ground_state": {"method": "r²SCAN", "program": "our DFT code", "energy_above_hull_meV_per_atom": null, "magnetic_order_without_4f_moments": "ferromagnetic"}, "notes_on_the_results": {"notes": ["Within 1.5 eV of the Fermi level the density of states, per eV and atom and averaged over about 0.1 eV, is highest (1.22) at −0.75 eV. It stays above half of that from −1.58 to +1.33 eV, which reaches beyond those 1.5 eV. Within 1.5 eV of the Fermi level it is lowest (0.58) at +1.40 eV.", "The remaining notes are on the crystal's structure and ground state.", "Learned potentials relaxed some other structures of this formula and put them higher, and DFT didn't calculate them, so one may still be lower.", "DFT often gives a metal weak moments, outside its 4f shells, that the real one lacks, so this one's may not be real.", "Its lanthanide's own metal may have a lower magnetic order or stacking than we have counted, which could raise the energy above the hull slightly."]}, "run_times": {"this_property": ["Our DFT code, r²SCAN single point with density of states (3 atoms, 10×10×10 k-mesh, 19×19×19 k-mesh for the density of states, spin-polarised): 22 s on 16 vCPUs (AMD EPYC)."]}}